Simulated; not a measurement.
{"property": "capture of carriers at a defect's level", "host": "polar orthorhombic HfO₂", "formula": "HfO2", "space_group": "Pca2_1", "defect": "C on a site of O", "symbol": "C_O", "level": "(+1/0)", "lies_on": "site 1 of O's 2 kinds (3 Hf at a mean 2.10 Å in the crystal)", "series": ["Capture at the levels of C_O in polar orthorhombic HfO₂", "Capture at the (+1/0) level of C_O in polar orthorhombic HfO₂, alone and with a neighbouring defect", "Capture at the (+1/0) level of defects on a site of O in polar orthorhombic HfO₂", "Capture at the (+1/0) level of C on an anion's site, in several hosts"], "method": "Every value is calculated by DFT, and not measured, in our plane-wave PAW DFT code. Each is under its method's name: the screened hybrid HSE06; DD-r²SCAN, which is r²SCAN with a share of 1/ε∞ = 0.212 of unscreened exact exchange; the middle-range hybrid HISS; or plain r²SCAN, whose gap is too narrow. The cell has 144 sites, on r²SCAN's lattice, with one mean-value k-point and smooth cutoffs centred on 510 eV (HSE06 and HISS) and 540 eV (DD-r²SCAN and r²SCAN). Each charge's start came from a search of many sites, shapes and spins in r²SCAN and HSE06, on an earlier build. HSE06 relaxed those starts. To find two states that a downhill path joins, one charge's structure is then given the other charge and relaxed. Each method relaxed both states at those spins, and followed each along the line through the minima, with closed shells kept unpolarised. Lower electronic states were searched for at both minima's structures, and not at the other points. The points take a looser SCF tolerance than the default, which moved a test's energy by under 0.2 meV. Where the carrier leaves its orbital on the defect, the difference of the two curves is extended as a straight line. Levels have Kumagai and Oba's correction (Phys. Rev. B 89, 195205), and count from that method's own band edges. The ions beyond the cell are added, as a second vibration that a point charge displaces, to the relaxation energies, Huang–Rhys factors, light, barriers and cross-sections. Cross-sections follow Alkauskas, Yan and Van de Walle (Phys. Rev. B 90, 075202), on each method's anharmonic curves. All take HSE06's electron–phonon coupling with the bands within 26 meV of the edge, uncorrected for the cell's charge, and a point charge's Sommerfeld factor at HSE06's harmonic mean mass. That analysis is by our own code. There is no spin–orbit coupling, dispersion term, vibrational entropy or narrowing of the gap by vibrations.", "lab_check": {"result": "This kind missed most of the marks that were set before it was compared with measurements. Only its levels passed. The figures are HSE06's, mostly for Si, Ge and GaN, and no gate oxide or silicon nitride was checked.", "levels": "Passed in HSE06 and DD-r²SCAN, and missed in the other two. 55 of 57 were found, and missed by 0.13 eV on average (10% of the gap), and by up to 0.67. DD-r²SCAN's missed by 0.13, HISS's by 0.18 and r²SCAN's by 0.28. Differences within a host missed by 0.14 eV, which is 90% of their mean size, though those over 0.2 eV had the right sign in 93% of pairs. The only three in oxides (Ga₂O₃ and ZnO) were all about 0.4 eV too shallow (34 to 71% of their depth). HSE06's gaps of GaN and AlN are 8% too narrow, and the other hybrids' 5 to 16% too wide. Oxides' gaps may be further off.", "relaxation_energies": "Missed. 20 were too large by 0.17 eV on average (53% of the measured mean), as an offset and not a factor, and the other hybrids' were larger still. In GaN about 0.07 eV of that comes from how the measured ones are defined. Changes within a host were good to 28%, and those over 0.1 eV had the right sign in 96% of pairs. Ten phonon energies were 37% too low, largely as they leave out the ions beyond the cell.", "light": "Missed. All 16 energies were too low, by 0.45 eV on average (17%; DD-r²SCAN's missed by 12% and HISS's by 11%) and by up to 1.3 in ZnO, though changes over 0.2 eV within a host all had the right sign. Ten widths in GaN were within 11% on average, but their order was unreliable.", "cross_sections": "Missed badly. 30 of 44 got a value. The 16 that release under three times their relaxation energy were off by a median factor of 10, and by up to 10⁵. The other 14 were off by a median factor of about 6,000, and by up to 10¹⁰ or more, nearly all too low, as were all 7 at attractive centres.", "barriers": "Missed. The cross-sections' own had a value for only 11, which missed by 0.02 eV on average, or as much as their size. Of the 16 classical barriers on the curves, 8 were under 0.1 eV, and the rest were 0.12 to 2.3 eV. So a high barrier or a small cross-section here doesn't show that the real capture is slow."}, "known_error": "A random sample, of 69 levels of 25 defects, was repeated in HSE06 in a cell about twice as large, at one k-point. In gaps over 2 eV the levels moved by 0.3% of the gap on average, the relaxation energies by 1.5% of their mean and the barriers by 5% of theirs. In narrower gaps those were 1.3%, 7% and 27%, the last mostly in a few cases. Cross-sections typically moved under twofold, but at worst by over 10⁵ (in Ge). By the later, fuller set of those repeats, about one in nine distances between the minima, and one in seven Huang–Rhys factors, moved by 10% or more. Searching 26 crossings in all coordinates changed their barriers by about 20% of their mean, and lowered 5 by over 0.1 eV. In a small cell, VASP's HSE06 repeated 172 sums of the two relaxation energies to 0.3% of their mean in the wider gaps, and to 0.5% in the narrower. In one more it ended in another electronic state, and was 55% higher. A barrier that rests on an extended curve is rough. Searching 61 defects again, with three times the random moves, found a lower state at 7 of their 183 stable charges (4%).", "definitions": "Q is the mass-weighted distance along the straight line from the higher charge's minimum (x = 0) to the lower's (x = 1). A charge's relaxation energy is its energy at the other's structure above its own minimum. Its phonon energy is from the cell's curvature along Q about that minimum, and its Huang–Rhys factor counts the phonons in its relaxation. A barrier on the curves is the least classical energy at which the two states meet, with the carrier at its band's edge. Tunnelling or a crossing off the line can make a real activation energy far lower, and a repulsive centre's field adds to it. Marcus's is (released − λ)²/4λ, for the mean relaxation energy λ, where the two are within twofold. A capture is inverted if it releases more than the final charge's relaxation energy. Light's energies are vertical ones, between the level and that band's edge. They're given where they lie in the gap and both charges keep the carrier on the defect, and don't show that it glows. A width is at half height, for a Gaussian. It takes one vibration along the line for all those in the cell, and so is narrower than they would give wherever soft and stiff ones both take part. A cross-section is for direct capture by many phonons alone, into one final structure, and is the coefficient over √(3kT/m), with the density-of-states mass. It leaves out capture through excited or hydrogen-like states, other vibrations, Auger capture and light, so a real one can be far larger. The carrier is taken to be in its band, though many oxides trap holes by themselves. A host's atom between the sites, with an empty site beside it, has sometimes just swung aside by about 1 Å, with its bonds whole. A small v is a vacancy.", "notes_with_values_in_HSE06_unless_they_name_another_method": ["Some of these results are doubtful; see the notes after them."], "band_gap_eV": {"HSE06": 6.09, "DD-r²SCAN": 6.88, "HISS": 6.97, "r²SCAN": 4.94}, "level_above_valence_band_eV": {"HSE06": 3.04, "DD-r²SCAN": 3.51, "HISS": 3.72, "r²SCAN": 2.27}, "distance_between_the_minima_u½Å": {"HSE06": 3.09, "DD-r²SCAN": 3.04, "HISS": 3.04, "r²SCAN": 2.98}, "longest_move_of_an_atom_Å": {"HSE06": 0.15, "DD-r²SCAN": 0.14, "HISS": 0.14, "r²SCAN": 0.14}, "part_of_each_relaxation_energy_from_ions_beyond_the_cell_eV": 0.29, "states": [{"charge": 1, "net_spin_μB": 1, "structure_in_HSE06": "One C lies 0.56 Å from a 3-fold site of O, with 1 O at 1.42 Å and 4 Hf at 2.19 to 2.80 Å. Of the host's other atoms, these have drawn apart: Hf–O from 2.14 to 3.01 Å.", "relaxation_energy_eV": {"HSE06": 1.17, "DD-r²SCAN": 1.2, "HISS": 1.24, "r²SCAN": 1.12}, "phonon_energy_meV": {"HSE06": 28, "DD-r²SCAN": 30, "HISS": 30, "r²SCAN": 29}, "Huang_Rhys_factor": {"HSE06": 35.0, "DD-r²SCAN": 34.0, "HISS": 35.0, "r²SCAN": 32.0}}, {"charge": 0, "net_spin_μB": 0, "structure_in_HSE06": "One C lies 0.57 Å from a 3-fold site of O, with 1 O at 1.57 Å and 4 Hf at 2.16 to 2.69 Å. Of the host's other atoms, these have drawn apart: Hf–O from 2.14 to 2.83 Å.", "relaxation_energy_eV": {"HSE06": 1.11, "DD-r²SCAN": 1.14, "HISS": 1.18, "r²SCAN": 1.06}, "phonon_energy_meV": {"HSE06": 27, "DD-r²SCAN": 28, "HISS": 29, "r²SCAN": 27}, "Huang_Rhys_factor": {"HSE06": 34.0, "DD-r²SCAN": 34.0, "HISS": 34.0, "r²SCAN": 32.0}}], "electron_capture": {"reaction": "C_O(+1) + e⁻ → C_O(0)", "centre": "attractive", "energy_released_eV": {"HSE06": 3.05, "DD-r²SCAN": 3.37, "HISS": 3.25, "r²SCAN": 2.67}, "Marcus's_barrier_eV": {"HSE06": 0.79, "DD-r²SCAN": 1.03, "HISS": 0.86, "r²SCAN": 0.57}, "emitted_light_eV": {"HSE06": 1.94, "DD-r²SCAN": 2.22, "HISS": 2.07, "r²SCAN": 1.61}, "its_width_at_0_K_eV": {"HSE06": 0.49, "DD-r²SCAN": 0.5, "HISS": 0.51, "r²SCAN": 0.49}, "absorbed_light_that_frees_the_carrier_eV": {"HSE06": 4.22, "DD-r²SCAN": 4.57, "HISS": 4.49, "r²SCAN": 3.78}, "doubts_on_the_cross_section": "With the coupling at C_O(+1) instead, HSE06 gives 2.3e-24 cm². An attractive centre often captures much faster through its hydrogen-like states.", "direct_multiphonon_cross_section_at_300_K_cm²": {"HSE06": 5.6e-23, "DD-r²SCAN": "under 1e-24", "HISS": 1e-23, "r²SCAN": 1.1e-20}, "in_HSE06": {"coupling_eV_per_u½Å": 0.017, "coupling_taken_at": "C_O(0)", "Sommerfeld_factor_at_300_K": 10.0, "coefficient_at_300_K_cm³_per_s": 4.7e-16, "cross_section_cm²": {"150 K": 4.6e-24, "450 K": 8.9e-22}, "its_activation_energy_near_300_K_eV": 0.15}}, "hole_capture": {"reaction": "C_O(0) + h⁺ → C_O(+1)", "centre": "neutral", "energy_released_eV": {"HSE06": 3.04, "DD-r²SCAN": 3.51, "HISS": 3.72, "r²SCAN": 2.27}, "barrier_rests_on_an_extended_curve_in": "HSE06, DD-r²SCAN, HISS and r²SCAN", "Marcus's_barrier_eV": {"HSE06": 0.79, "DD-r²SCAN": 1.16, "HISS": 1.3, "r²SCAN": 0.32}, "emitted_light_eV": {"HSE06": 1.87, "DD-r²SCAN": 2.3, "HISS": 2.48, "r²SCAN": 1.15}, "its_width_at_0_K_eV": {"HSE06": 0.51, "DD-r²SCAN": 0.52, "HISS": 0.53, "r²SCAN": 0.5}, "absorbed_light_that_frees_the_carrier_eV": {"HSE06": 4.15, "DD-r²SCAN": 4.65, "HISS": 4.89, "r²SCAN": 3.33}, "doubts_on_the_cross_section": "With the coupling at C_O(0) instead, HSE06 gives 5.1e-24 cm².", "direct_multiphonon_cross_section_at_300_K_cm²": {"HSE06": 5.5e-23, "DD-r²SCAN": "under 1e-24", "HISS": "under 1e-24", "r²SCAN": 1.2e-18}, "in_HSE06": {"coupling_eV_per_u½Å": 0.0086, "coupling_taken_at": "C_O(+1)", "Sommerfeld_factor_at_300_K": 1.0, "coefficient_at_300_K_cm³_per_s": 3.4e-16, "cross_section_cm²": {"150 K": 2.1e-24, "450 K": 1.2e-21}, "its_activation_energy_near_300_K_eV": 0.17}}, "agreement_between_methods": {"the_level_lies": {"in the gap's lower half": "HSE06 and r²SCAN", "in the gap's upper half": "DD-r²SCAN and HISS"}, "the_lower_barrier_on_the_curves_is": {"the hole's": "HSE06, DD-r²SCAN and r²SCAN", "the electron's": "HISS"}, "the_electron's_capture_is": {"inverted": "HSE06, DD-r²SCAN, HISS and r²SCAN"}, "the_hole's_capture_is": {"inverted": "HSE06, DD-r²SCAN, HISS and r²SCAN"}, "range_of_λ_among_the_hybrids_as_percent_of_its_mean": 6}, "atoms_in_HSE06": {"orbital_that_takes_the_carrier": "By Löwdin's projections at x = 0.5 and one k-point, which can make like atoms differ, it has 50% on C1 (mostly p), 10% on Hf3 (mostly d), 10% on O1 (mostly p) and 9% on Hf2 (mostly d), and 1% on the half of the atoms that is furthest from the defect.", "bonds_and_near_distances_that_change_most_Å_from_+1_to_0": ["Hf3–O4 2.246 → 2.463", "Hf3–C1 2.411 → 2.215", "Hf5–O1 3.006 → 2.834", "O1–C1 1.422 → 1.567", "Hf4–C1 2.803 → 2.686", "Hf4–O1 2.163 → 2.096"], "columns": "atom | place at x = 0, in Å from the defect's middle | move to x = 1, in Å | moments at x = 0 and 1, in μB | Bader charges likewise", "nearest_atoms": ["C1 | 0.00 0.00 0.00 | 0.01 0.01 -0.08 | 0.48 0.00 | -0.60 -1.12", "O1 | -1.39 0.31 -0.02 | -0.13 0.03 0.01 | 0.13 0.00 | -1.25 -1.22", "Hf1 | -1.29 -1.56 0.84 | 0.03 0.06 0.00 | 0.03 0.00 | 2.65 2.65", "Hf2 | 1.40 1.54 0.77 | -0.06 -0.06 0.01 | 0.09 0.00 | 2.69 2.66", "Hf3 | 0.99 -1.28 -1.79 | -0.09 0.09 0.07 | 0.11 0.00 | 2.73 2.67", "O2 | -0.25 2.56 -0.54 | -0.01 0.03 0.02 | 0.00 0.00 | -1.38 -1.38", "O3 | -0.70 -0.26 -2.57 | -0.04 0.02 -0.10 | 0.02 0.00 | -1.37 -1.36", "Hf4 | -1.51 1.47 -1.84 | 0.03 -0.04 0.04 | 0.02 0.00 | 2.77 2.76", "Hf5 | -4.01 1.49 0.85 | 0.04 -0.01 -0.02 | 0.00 0.00 | 2.76 2.76", "O4 | 2.58 -2.25 -3.04 | 0.05 -0.05 -0.03 | 0.01 0.00 | -1.39 -1.39"]}, "curves_in_HSE06": {"columns": "x | Q in u½Å | the cell's energy in eV above its own minimum, of C_O(+1) | of C_O(0). Brackets mark a point that the curve leaves out, as one charge's electrons are changing their state there or before it, and a dash one that wasn't obtained.", "points": ["-1.56 | -4.81 | 2.625 | 5.462", "-1.17 | -3.62 | 1.419 | 3.894", "-0.79 | -2.43 | 0.615 | 2.615", "-0.39 | -1.22 | 0.148 | 1.583", "0.00 | 0.00 | 0.000 | 0.817", "0.25 | 0.77 | 0.057 | 0.461", "0.50 | 1.55 | 0.225 | 0.206", "0.75 | 2.32 | 0.500 | 0.052", "1.00 | 3.09 | 0.880 | 0.000", "1.41 | 4.36 | 1.729 | 0.145", "1.83 | 5.66 | (2.887) | 0.611", "2.24 | 6.94 | (4.209) | 1.415", "2.66 | 8.23 | – | 2.618"]}, "host_crystal": {"primitive_cell_Å": ["0.0000 5.0301 0.0000", "0.0000 0.0000 5.0588", "5.2461 0.0000 0.0000"], "supercell_matrix": [[-2, 1, -1], [1, -2, -1], [-1, -2, 1]], "nearest_image_Å": 12.4, "means_over_directions_in_r²SCAN": {"optical_permittivity": 4.71, "static_permittivity": 21.6, "mean_longitudinal_optical_phonon_meV": 81}, "masses_of_one_band_and_valley_in_HSE06": {"electron": {"density_of_states": 1.9, "harmonic_mean": 1.8}, "hole": {"density_of_states": 3.5, "harmonic_mean": 1.9}}}, "notes_on_the_results": {"notes_with_values_in_HSE06_unless_they_name_another_method": ["This C_O(+1) lies 0.03 eV above the lowest that was found at that charge, which lies on site 2 of O's 2 kinds (4 Hf at a mean 2.18 Å in the crystal). The level between the two charges' lowest states, which needs a change of site, is at 3.07 eV from the valence band's edge.", "When the lowest C_O(+1) was given an electron, it relaxed to a state 0.19 eV above the lowest C_O(0), which lies on site 1 of O's 2 kinds (3 Hf at a mean 2.10 Å in the crystal)."]}, "run_times": ["HSE06 relaxation and search for lower electronic states in our DFT code, 4 runs (144 atoms): 29 to 44 s each on one H100.", "HSE06 in our DFT code: both charges' relaxations, the points of both curves, and the searches for lower electronic states (144 atoms): 273 s on one H100.", "HSE06 relaxation of the perfect supercell, and band edges in the primitive cell, in our DFT code (144 atoms): 20 s on one H200.", "HSE06 electron–phonon couplings with the band edges in our DFT code (144 atoms): 207 s on one H100.", "DD-r²SCAN in our DFT code: both charges' relaxations, the points of both curves, and the searches for lower electronic states (144 atoms): 339 s on one H100.", "DD-r²SCAN relaxation of the perfect supercell, and band edges in the primitive cell, in our DFT code (144 atoms): 23 s on one H200.", "HISS in our DFT code: both charges' relaxations, the points of both curves, and the searches for lower electronic states (144 atoms): 382 s on one H100.", "HISS relaxation of the perfect supercell, and band edges in the primitive cell, in our DFT code (144 atoms): 46 s on one H200.", "r²SCAN in our DFT code: both charges' relaxations, the points of both curves, and the searches for lower electronic states (144 atoms): 1,237 s on 32 vCPUs (AMD EPYC 9755).", "r²SCAN relaxation of the perfect supercell, and band edges in the primitive cell, in our DFT code (144 atoms): 34 s on 32 vCPUs (AMD EPYC)."]}